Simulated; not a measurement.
{"property": "how strain changes a hop's barrier", "host": "zinc-blende InP", "formula": "InP", "defect": "an interstitial Hf", "symbol": "Hf_i", "method": "Plane-wave PAW DFT, in a supercell of 256 sites with one k-point away from Γ, Gaussian smearing of 0.01 eV and no symmetry, at 0 K and without vibrations, dispersion or spin–orbit coupling. The starts are the lowest form and the highest saddle of the lowest path for long-range travel that a search with elastic bands had found in r²SCAN, without strain and with an older build. r²SCAN relaxed the atoms to 0.005 eV/Å without strain, and to 0.01 at each strain of the series. The saddle, to twice those forces, came from a minimum-mode search that tested its curvature and order once but not its ends, and was mostly followed by relaxations across that mode and our own Newton steps along it. HSE06 and PBEsol each moved the atoms again, without strain. Each method has its own lattice and elastic constants, and its cutoff's middle is 450 eV in r²SCAN, 390 eV in HSE06 and 390 eV in PBEsol. Each relaxed cell was searched for lower electronic states. A strained one starts from the unstrained structure and magnetic order, so another form may come lower under strain. Dipoles come from the stress less the perfect supercell's, averaged over the defect's own symmetry. Charged formation energies have Kumagai and Oba's correction, with r²SCAN's static permittivity and its slope in the strain. Their dipoles take the band edge's own slope, in place of the program's estimated offset. A barrier is a plain difference of energies.", "known_error": "This kind missed its check against measurements. The main methods missed five measured migration volumes, all small, by 93% of their mean size on average. Only one was in a host with a gap, germanium, where r²SCAN has the right sign but over twice the size. No saddle's anisotropy was checked. A migration volume can depend on the supercell's size, mostly in oxides and Ge. In r²SCAN a larger supercell changed 13 of 77 migration volumes by over 10% and 0.5 Å³, with a median of 19% among those. Ten of them were among the 32 in oxides, and two among the five in Ge.", "definitions": "Strain and stress are positive in tension. The conventional cell's a lies along x and its b in the plane of x and y, and tensors are listed as xx, yy, zz, yz, xz and xy. The elastic dipole is minus the formation energy's slope in the strain, with the atoms' chemical potentials fixed. The relaxation volume is that energy's slope in the pressure, where 1 Å³ is 6.24 meV/GPa. It's the crystal's change of volume at a fixed number of sites. An atom's listed neighbours are only its nearest, and may leave out bonds that are over about a tenth longer. A charged defect's values depend on where its electrons go, and have the Fermi level tied to the valence band's top unless they name the conduction band. Where a strain splits either edge, dipoles and slopes take its mean. The barrier is the saddle's energy over the lowest form's, which needn't lie beside it, and leaves out the defect's formation. The migration dipole is the saddle's less the mean over the lowest form's orientations, and a positive migration volume means that pressure raises the barrier. Under biaxial strain the crystal is a film on the named plane with a free face, and under uniaxial stress a bar along the named direction with free sides, both by linear elasticity. Slopes are for the printed orientation under each equivalent plane or direction. The series takes at each sign the one that lowers the energy most, as if the defect could turn, and does so for the form and the saddle separately, so it gives the easiest copy of this hop, which needn't be enough for long-range travel. The barrier's slopes hold only while a strain splits the lowest form's orientations by less than kT.", "notes": ["This charge needn't be the stable one at a given Fermi level."], "host_crystal": {"space_group": "F-43m", "a_b_c_Å": {"r²SCAN": [5.907, 5.907, 5.907], "HSE06": [5.902, 5.902, 5.902], "PBEsol": [5.878, 5.878, 5.878]}, "volume_per_atom_Å3": {"r²SCAN": 25.76, "HSE06": 25.7, "PBEsol": 25.39}, "bulk_modulus_GPa": {"r²SCAN": 68, "HSE06": 69, "PBEsol": 67}, "elastic_constants_in_r²SCAN_GPa": {"C11": 98, "C12": 53, "C44": 46}, "band_gap_eV": {"r²SCAN": 1.03, "HSE06": 1.36, "PBEsol": 0.57}, "gap_under_pressure_meV_per_GPa": {"r²SCAN": 85.5, "HSE06": 88.5, "PBEsol": 80.2}}, "lowest_form": {"charge": 4, "net_spin_μB": 0, "structure_in_r²SCAN": {"point_group_within_0.04_Å": "-43m", "in_words": "One Hf lies between the sites, with 4 P at 2.49 Å and 6 In at 3.21 Å.", "nearest_atoms_Å": ["Hf 0.00 0.00 0.00", "P 1.44 1.44 1.44", "P 1.44 -1.44 -1.44", "P -1.44 1.44 -1.44", "P -1.44 -1.44 1.44", "In 0.00 0.00 -3.21", "In -3.21 0.00 0.00", "In 0.00 0.00 3.21", "In 0.00 -3.21 0.00", "In 3.21 0.00 0.00", "In 0.00 3.21 0.00"]}, "Bader_charges_and_volumes_in_r²SCAN": "Hf +1.76 e and 14.9 Å³; the perfect host's In +0.98 e and 21.6 Å³; the perfect host's P -0.98 e and 30.0 Å³", "elastic_dipole_eV": {"r²SCAN": [16.2, 16.2, 16.2, 0.0, 0.0, 0.0], "HSE06": [16.5, 16.5, 16.5, 0.0, 0.0, 0.0], "PBEsol": [15.3, 15.3, 15.3, 0.0, 0.0, 0.0]}, "relaxation_volume_Å3": {"r²SCAN": 37.9, "HSE06": 38.1, "PBEsol": 36.8}, "relaxation_volume_with_the_Fermi_level_at_the_conduction_band_Å3": {"r²SCAN": 92.7, "HSE06": 94.8, "PBEsol": 88.2}}, "saddle": {"charge": 4, "net_spin_μB": 0, "structure_in_r²SCAN": {"point_group_within_0.04_Å": "3m", "in_words": "One Hf lies between the sites, with 3 P at 2.45 Å and 3 In at 2.95 Å. The host's other largest moves are In by 0.50 Å, In by 0.50 Å and In by 0.50 Å.", "nearest_atoms_Å": ["Hf 0.00 0.00 0.00", "P -2.19 -0.78 0.78", "P 0.78 2.19 0.78", "P 0.78 -0.78 -2.19", "In -0.85 0.85 2.70", "In -0.85 -2.70 -0.85", "In 2.70 0.85 -0.85"]}, "Bader_charges_and_volumes_in_r²SCAN": "Hf +1.76 e and 16.0 Å³", "elastic_dipole_eV": {"r²SCAN": [17.1, 17.1, 17.1, 2.3, -2.3, 2.3], "HSE06": [17.4, 17.4, 17.4, 2.4, -2.4, 2.4], "PBEsol": [16.2, 16.2, 16.2, 2.5, -2.5, 2.5]}, "relaxation_volume_Å3": {"r²SCAN": 40.2, "HSE06": 40.1, "PBEsol": 38.9}, "relaxation_volume_with_the_Fermi_level_at_the_conduction_band_Å3": {"r²SCAN": 94.9, "HSE06": 96.9, "PBEsol": 90.3}}, "hop": {"largest_moves_between_its_ends": "Hf by (1.4, -1.5, 1.4) Å", "barrier_eV": {"r²SCAN": 2.48, "HSE06": 2.57, "PBEsol": 2.37}, "migration_dipole_eV": {"r²SCAN": [1.0, 1.0, 1.0, 2.3, -2.3, 2.3], "HSE06": [0.9, 0.9, 0.9, 2.4, -2.4, 2.4], "PBEsol": [0.9, 0.9, 0.9, 2.5, -2.5, 2.5]}, "migration_volume_Å3": {"r²SCAN": 2.2, "HSE06": 2.1, "PBEsol": 2.1}, "slopes_of_the_barrier": {"meV_per_%_of_biaxial_strain": {"(0 0 1), (0 1 0), (1 0 0)": {"r²SCAN": -9, "HSE06": -8, "PBEsol": -8}}, "meV_per_%_of_strain_under_uniaxial_stress": {"[1 1 0], [1 0 -1], [0 1 1]": {"r²SCAN": -28, "HSE06": -29, "PBEsol": -29}, "[1 -1 0], [0 1 -1], [1 0 1]": {"r²SCAN": 19, "HSE06": 20, "PBEsol": 21}}}, "classical_rates_with_an_assumed_prefactor_of_1e13_per_s": {"at_400_°C": {"log10_of_hops_per_s": {"r²SCAN": -5.6, "HSE06": -6.2, "PBEsol": -4.8}, "factor_at_1_GPa_of_pressure": {"r²SCAN": 0.79, "HSE06": 0.8, "PBEsol": 0.8}, "range_of_the_methods_in_decades": 1.5}}}, "agreement_of_the_methods": "Each of the defect's volumes and slopes has 3 methods. Of the 8 that aren't close to zero, they agree on every sign, and their range is a median 7% of the largest size.", "series_in_r²SCAN": {"hydrostatic_pressure": {"volume_change_%": [-1.5, 0.0, 1.5], "pressure_GPa": [1.06, 0.0, -0.99], "lowest_form": {"mean_distance_from_Hf_to_its_4_nearest_P_Å": [2.483, 2.489, 2.495]}, "saddle": {"mean_distance_from_Hf_to_its_3_nearest_P_Å": [2.449, 2.453, 2.458]}, "barrier_eV": [2.494, 2.48, 2.466]}, "biaxial_strain_on_(0 0 1)_unless_another_is_named": {"strain_%": [-2.0, -1.0, 0.0, 1.0, 2.0], "stress_GPa": [-1.98, -0.96, 0.0, 0.9, 1.75], "volume_change_per_unit_strain": 0.91, "lowest_form": {"mean_distance_from_Hf_to_its_4_nearest_P_Å": [2.482, 2.486, 2.489, 2.493, 2.497]}, "saddle": {"mean_distance_from_Hf_to_its_3_nearest_P_Å": [2.448, 2.451, 2.453, 2.456, 2.459]}, "barrier_eV": [2.469, 2.481, 2.48, 2.464, 2.433]}, "uniaxial_stress_along_[1 1 0]_unless_another_is_named": {"strain_%": [-1.0, 0.0, 1.0], "stress_GPa": [-0.94, 0.0, 0.91], "volume_change_per_unit_strain": 0.45, "lowest_form": {"mean_distance_from_Hf_to_its_4_nearest_P_Å": [2.487, 2.489, 2.491]}, "saddle": {"direction": ["[1 -1 0]", null, "[1 1 0]"], "mean_distance_from_Hf_to_its_3_nearest_P_Å": [2.454, 2.453, 2.456]}, "barrier_eV": [2.457, 2.48, 2.452]}}, "run_times": ["r²SCAN relaxation and search for lower states of the perfect supercell, in the DFT code (256 atoms): 167 s on 32 vCPUs (AMD EPYC).", "r²SCAN relaxation and search for lower states, in the DFT code (257 atoms): 272 s on 32 vCPUs (AMD EPYC).", "r²SCAN relaxations and searches for lower states under strain of the perfect supercell, in the DFT code, 4 runs (256 atoms): 262 to 510 s each on 32 vCPUs (AMD EPYC).", "r²SCAN relaxations and searches for lower states under strain, in the DFT code (257 atoms): 2,575 s on 32 vCPUs (Intel Xeon).", "r²SCAN saddle search and search for lower states, in the DFT code (257 atoms): 860 s on 32 vCPUs (AMD EPYC).", "r²SCAN saddle searches and searches for lower states under strain, in the DFT code (257 atoms): 1,922 s on 32 vCPUs (AMD EPYC).", "HSE06 relaxation and search for lower states of the perfect supercell, in the DFT code (256 atoms): 72 s on one H200.", "HSE06 relaxation and search for lower states, in the DFT code (257 atoms): 75 s on one H100.", "HSE06 saddle search and search for lower states, in the DFT code (257 atoms): 86 s on one H100.", "PBEsol relaxation and search for lower states of the perfect supercell, in the DFT code (256 atoms): 129 s on 32 vCPUs (AMD EPYC).", "PBEsol relaxation and search for lower states, in the DFT code (257 atoms): 218 s on 32 vCPUs (AMD EPYC 9755).", "PBEsol saddle search and search for lower states, in the DFT code (257 atoms): 237 s on 32 vCPUs (AMD EPYC 9755)."]}